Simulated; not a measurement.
{"material": "amorphous Sc₂O₃ on GaAs", "family": "amorphous insulators on silicon, germanium and other cubic channels", "design": {"channel": "GaAs", "host": "Sc", "guest": "Sc", "share": 0.3, "nitrogen": 0}, "what": "one periodic stack of amorphous Sc₂O₃ and GaAs(001), with two interfaces", "formula": "Ga48Sc54As40O93", "method": "A stack is periodic, with two abrupt interfaces on GaAs(001), and has no native oxide, interlayer, hydrogen or fixed charge. Both of the channel's faces end in Ga. The insulator has just enough extra anions to take the electrons of the faces' cut bonds. The insulator was melted and quenched between the faces by the learned potential PET-MAD, with every mass set to 25 u, under restraints that keep the channel whole, its back bonds free of anions, the anions apart and the film unpolarised. Then r²SCAN relaxed it for up to about eight steps at one k-point, with the channel's inner planes held, and lined up the two sides by the potentials at their atoms. The insulator's edges are medians over 6 cells of the glass alone, which PET-MAD quenched and r²SCAN relaxed. They are from PBE0 with 1/ε∞ of exact exchange, in one snapshot of PET-MAD's zero-point and 300 K vibrations. The channel's edges are HSE06's at r²SCAN's lattice, with the valence edge raised as spin–orbit coupling raises r²SCAN's. The code is our DFT code, but for the channel's lattice and spin–orbit shift and the glass's ε∞, which are VASP's.", "check_against_measurements": {"summary": "This method failed its check, against internal photoemission from one group on 12 channels and photoemission from seven groups on silicon. Between channels, a change in the insulator's conduction edge over the channel's valence edge was 0.68 eV off (root mean square), where 0.5 was allowed and predicting no change gives 0.70. A change of insulator was 0.69 eV off for electrons, against 0.64, and 0.87 for holes, against 0.92. Without silica, both were about twice as far off as predicting no change. Against internal photoemission, the conduction edges of insulators other than silica lay 0.5 eV too low on silicon, on average, and 0.5 eV too high on germanium. Barriers for holes were 0.7 eV too high on average, and Al₂O₃'s and HfO₂'s on silicon 0.9 to 2.3 eV too high. Nine of the alloy channels weren't compared, SiGe among them. The channel's gap, which the barrier for electrons subtracts, is unchecked, as are the density, the permittivity and the bonds.", "properties": {}}, "caveats": ["The potential feels no long-range field, and it sets where the ions near the interface end up, and so the interface's dipole. Melting eight pairs again in r²SCAN moved their mean barriers by up to 0.7 eV, and the standard errors leave that out.", "A stack has a gap if r²SCAN gives it over 0.3 eV at its one k-point. The others are averaged in, and the mean is unsound if they are the majority.", "By our own rule, a cell is partly crystallised if its cations' strongest Bragg peak is over half a perfect crystal's. Glassy ones have 0.15 to 0.4 of it, and some lie between.", "The hybrid's gaps of these glasses can miss those of real films by about 2 eV either way. Silica's is 9.9 eV against a measured 8.9 (Afanas'ev and Stesmans, 2000)."], "this_stack": {"electron_barrier_ev": 1.954, "hole_barrier_ev": 2.592, "r2scan_gap_at_one_k_point_ev": 1.482}, "mean_of_all_stacks": {"electron_barrier_ev": 1.903, "hole_barrier_ev": 2.642, "percent_with_a_gap": 100.0}, "partly_crystallised": false, "strongest_bragg_peak_of_the_cations": 0.201, "mean_atom_of_the_channel_faces": {"bonds_to_insulator_anions": 1.938, "bonds_to_insulator_cations": 0.062, "bonds_along_the_face": 0.0, "share_with_under_four_bonds": 0.062}, "largest_force_left_ev_angstrom": 0.075, "quench_ps": 14.4, "structure_from_learned_potential": {"lattice_angstrom": [[11.336, 0.0, 0.0], [0.0, 11.336, 0.0], [0.0, 0.0, 31.132]], "sites_fractional": [["Ga", 0.9502, 0.9614, 0.4503], ["Ga", 0.2978, 0.2627, 0.4572], ["Ga", 0.0138, 0.5324, 0.4527], ["Ga", 0.2323, 0.7626, 0.4618], ["Ga", 0.5542, 0.0443, 0.4602], ["Ga", 0.7553, 0.2619, 0.4516], ["Ga", 0.5522, 0.5355, 0.458], ["Ga", 0.7557, 0.7555, 0.4523], ["As", 0.135, 0.3754, 0.4184], ["As", 0.3924, 0.1223, 0.4109], ["As", 0.1221, 0.882, 0.41], ["As", 0.3826, 0.6374, 0.4196], ["As", 0.6326, 0.3886, 0.4078], ["As", 0.8669, 0.1223, 0.4069], ["As", 0.6312, 0.889, 0.411], ["As", 0.8778, 0.631, 0.405], ["Ga", 0.0051, 0.2491, 0.3668], ["Ga", 0.2518, 0.0038, 0.3645], ["Ga", 0.0057, 0.7545, 0.3626], ["Ga", 0.2579, 0.5059, 0.3692], ["Ga", 0.5048, 0.2563, 0.3637], ["Ga", 0.7493, 0.0009, 0.3611], ["Ga", 0.4999, 0.7558, 0.3676], ["Ga", 0.7556, 0.5054, 0.3613], ["As", 0.125, 0.125, 0.3186], ["As", 0.375, 0.375, 0.3186], ["As", 0.125, 0.625, 0.3186], ["As", 0.375, 0.875, 0.3186], ["As", 0.625, 0.125, 0.3186], ["As", 0.875, 0.375, 0.3186], ["As", 0.625, 0.625, 0.3186], ["As", 0.875, 0.875, 0.3186], ["Ga", 0.0, 0.0, 0.2731], ["Ga", 0.25, 0.25, 0.2731], ["Ga", 0.0, 0.5, 0.2731], ["Ga", 0.25, 0.75, 0.2731], ["Ga", 0.5, 0.0, 0.2731], ["Ga", 0.75, 0.25, 0.2731], ["Ga", 0.5, 0.5, 0.2731], ["Ga", 0.75, 0.75, 0.2731], ["As", 0.125, 0.375, 0.2276], ["As", 0.375, 0.125, 0.2276], ["As", 0.125, 0.875, 0.2276], ["As", 0.375, 0.625, 0.2276], ["As", 0.625, 0.375, 0.2276], ["As", 0.875, 0.125, 0.2276], ["As", 0.625, 0.875, 0.2276], ["As", 0.875, 0.625, 0.2276], ["Ga", 0.0, 0.25, 0.1821], ["Ga", 0.25, 0.0, 0.1821], ["Ga", 0.0, 0.75, 0.1821], ["Ga", 0.25, 0.5, 0.1821], ["Ga", 0.5, 0.25, 0.1821], ["Ga", 0.75, 0.0, 0.1821], ["Ga", 0.5, 0.75, 0.1821], ["Ga", 0.75, 0.5, 0.1821], ["As", 0.125, 0.125, 0.1366], ["As", 0.375, 0.375, 0.1366], ["As", 0.125, 0.625, 0.1366], ["As", 0.375, 0.875, 0.1366], ["As", 0.625, 0.125, 0.1366], ["As", 0.875, 0.375, 0.1366], ["As", 0.625, 0.625, 0.1366], ["As", 0.875, 0.875, 0.1366], ["Ga", 0.9977, 0.9972, 0.0887], ["Ga", 0.254, 0.2445, 0.0892], ["Ga", 0.9979, 0.4992, 0.088], ["Ga", 0.251, 0.7498, 0.0905], ["Ga", 0.501, 0.9992, 0.0873], ["Ga", 0.7452, 0.2548, 0.0902], ["Ga", 0.4949, 0.505, 0.0909], ["Ga", 0.7548, 0.7495, 0.0898], ["As", 0.1228, 0.363, 0.0442], ["As", 0.3826, 0.1312, 0.037], ["As", 0.1307, 0.8681, 0.0419], ["As", 0.3674, 0.6225, 0.0425], ["As", 0.6229, 0.39, 0.0449], ["As", 0.863, 0.1242, 0.0443], ["As", 0.6292, 0.8666, 0.0424], ["As", 0.8812, 0.6338, 0.0385], ["Ga", 0.0079, 0.2235, 0.9993], ["Ga", 0.2332, 0.0175, 0.9959], ["Ga", 0.0526, 0.7098, 0.9904], ["Ga", 0.2513, 0.4794, 0.9973], ["Ga", 0.4852, 0.2994, 0.9942], ["Ga", 0.7592, 0.9872, 0.9955], ["Ga", 0.51, 0.7303, 0.9975], ["Ga", 0.7239, 0.5342, 0.9966], ["O", 0.0099, 0.7947, 0.8061], ["O", 0.8144, 0.1498, 0.8963], ["O", 0.6137, 0.8995, 0.8815], ["O", 0.6043, 0.6192, 0.9677], ["O", 0.1143, 0.5589, 0.9694], ["Sc", 0.2455, 0.4809, 0.8756], ["O", 0.6722, 0.1329, 0.7535], ["O", 0.4197, 0.11, 0.9069], ["O", 0.8451, 0.3582, 0.872], ["O", 0.208, 0.1065, 0.5585], ["O", 0.6747, 0.7962, 0.5572], ["Sc", 0.5116, 0.2224, 0.634], ["O", 0.9774, 0.5783, 0.5857], ["Sc", 0.9843, 0.0628, 0.7013], ["O", 0.7478, 0.567, 0.8033], ["O", 0.9809, 0.1866, 0.6468], ["Sc", 0.7238, 0.6117, 0.7428], ["O", 0.2344, 0.8392, 0.5156], ["O", 0.463, 0.6455, 0.5705], ["Sc", 0.981, 0.4743, 0.9309], ["O", 0.6005, 0.2431, 0.8413], ["O", 0.549, 0.6445, 0.7444], ["O", 0.3602, 0.8889, 0.8713], ["Sc", 0.9892, 0.7924, 0.738], ["Sc", 0.4241, 0.6002, 0.7914], ["O", 0.7748, 0.3376, 0.7912], ["Sc", 0.0594, 0.8185, 0.6309], ["O", 0.8547, 0.3013, 0.4954], ["O", 0.1845, 0.7194, 0.8603], ["O", 0.9422, 0.5882, 0.8812], ["O", 0.8088, 0.271, 0.5774], ["O", 0.876, 0.9466, 0.9566], ["Sc", 0.4923, 0.8295, 0.7373], ["Sc", 0.7391, 0.9722, 0.7657], ["O", 0.0202, 0.4627, 0.7912], ["Sc", 0.0364, 0.2897, 0.7747], ["Sc", 0.7273, 0.8818, 0.663], ["Sc", 0.4996, 0.4823, 0.7111], ["O", 0.995, 0.0546, 0.495], ["O", 0.4014, 0.7933, 0.6833], ["O", 0.9618, 0.1812, 0.8213], ["Sc", 0.6267, 0.622, 0.5467], ["Sc", 0.3906, 0.9467, 0.6491], ["O", 0.938, 0.5416, 0.5044], ["O", 0.68, 0.8418, 0.722], ["O", 0.9502, 0.2887, 0.9479], ["O", 0.8075, 0.4674, 0.9525], ["O", 0.1991, 0.6179, 0.5596], ["Sc", 0.3157, 0.7549, 0.5714], ["Sc", 0.4953, 0.27, 0.8933], ["O", 0.4005, 0.9937, 0.732], ["Sc", 0.4458, 0.5088, 0.6146], ["O", 0.1896, 0.2432, 0.7969], ["Sc", 0.7004, 0.4226, 0.6338], ["Sc", 0.0098, 0.3383, 0.6783], ["Sc", 0.5033, 0.9606, 0.9263], ["O", 0.9227, 0.9662, 0.755], ["O", 0.3629, 0.1301, 0.6501], ["O", 0.0962, 0.0988, 0.9784], ["Sc", 0.005, 0.234, 0.8847], ["O", 0.6845, 0.2467, 0.6574], ["O", 0.5751, 0.546, 0.6528], ["O", 0.5172, 0.1431, 0.5734], ["O", 0.0178, 0.8315, 0.5624], ["O", 0.3513, 0.3441, 0.8672], ["Sc", 0.2636, 0.6842, 0.6829], ["O", 0.5843, 0.4434, 0.8853], ["Sc", 0.8595, 0.1506, 0.5317], ["Sc", 0.5461, 0.2925, 0.5319], ["O", 0.8705, 0.6773, 0.7114], ["Sc", 0.2775, 0.7758, 0.9157], ["Sc", 0.1671, 0.5265, 0.7583], ["Sc", 0.0119, 0.7435, 0.8715], ["Sc", 0.7741, 0.9768, 0.8991], ["Sc", 0.892, 0.4298, 0.5521], ["O", 0.6437, 0.1729, 0.4846], ["O", 0.5124, 0.6572, 0.8462], ["O", 0.8577, 0.8524, 0.4845], ["Sc", 0.2815, 0.2628, 0.6878], ["O", 0.7439, 0.5252, 0.5813], ["O", 0.378, 0.7752, 0.7869], ["O", 0.0781, 0.7795, 0.936], ["O", 0.1336, 0.3841, 0.7225], ["O", 0.1048, 0.087, 0.8854], ["O", 0.1694, 0.9733, 0.8044], ["Sc", 0.6323, 0.4204, 0.8227], ["O", 0.9794, 0.0846, 0.5748], ["O", 0.9191, 0.244, 0.725], ["O", 0.116, 0.6518, 0.4714], ["O", 0.0442, 0.897, 0.6868], ["O", 0.3755, 0.1175, 0.8169], ["O", 0.7577, 0.0209, 0.5691], ["O", 0.8548, 0.7923, 0.6245], ["Sc", 0.7629, 0.3078, 0.9282], ["Sc", 0.9004, 0.6183, 0.6451], ["Sc", 0.138, 0.5092, 0.6062], ["O", 0.8208, 0.0229, 0.6719], ["O", 0.0553, 0.3634, 0.5657], ["O", 0.1648, 0.3376, 0.6396], ["Sc", 0.5829, 0.9501, 0.5706], ["O", 0.1462, 0.1388, 0.715], ["O", 0.383, 0.2448, 0.5066], ["Sc", 0.0981, 0.2171, 0.5945], ["O", 0.9448, 0.9089, 0.879], ["Sc", 0.3486, 0.3141, 0.8029], ["O", 0.5782, 0.9498, 0.6375], ["O", 0.6828, 0.4477, 0.7162], ["O", 0.2403, 0.9469, 0.9412], ["Sc", 0.2022, 0.7996, 0.8029], ["O", 0.7925, 0.0117, 0.826], ["O", 0.4271, 0.3612, 0.6672], ["O", 0.3795, 0.2297, 0.7435], ["O", 0.3651, 0.3891, 0.9696], ["O", 0.3391, 0.5966, 0.9116], ["O", 0.0961, 0.3919, 0.8903], ["O", 0.4957, 0.9813, 0.509], ["O", 0.8792, 0.4436, 0.6553], ["O", 0.4945, 0.4304, 0.7824], ["O", 0.2728, 0.5033, 0.8103], ["Sc", 0.8866, 0.488, 0.8304], ["Sc", 0.4987, 0.097, 0.7704], ["Sc", 0.8166, 0.1455, 0.6243], ["O", 0.5695, 0.9316, 0.7887], ["Sc", 0.981, 0.9896, 0.821], ["O", 0.6541, 0.6533, 0.4806], ["Sc", 0.5156, 0.5898, 0.9076], ["O", 0.3318, 0.5584, 0.7269], ["O", 0.5562, 0.4595, 0.5103], ["O", 0.1509, 0.7069, 0.7441], ["O", 0.5448, 0.3656, 0.5928], ["O", 0.4432, 0.7973, 0.9487], ["Sc", 0.8351, 0.8614, 0.5613], ["Sc", 0.2845, 0.0545, 0.8708], ["Sc", 0.0963, 0.9832, 0.539], ["Sc", 0.5026, 0.8343, 0.8379], ["Sc", 0.2499, 0.091, 0.7642], ["Sc", 0.0463, 0.9676, 0.9332], ["O", 0.653, 0.0166, 0.9518], ["O", 0.0751, 0.6514, 0.655], ["O", 0.293, 0.5705, 0.6351], ["O", 0.403, 0.9234, 0.5824], ["Sc", 0.7462, 0.2838, 0.73], ["O", 0.592, 0.2741, 0.9489], ["Sc", 0.3753, 0.0735, 0.5444], ["Sc", 0.7765, 0.1938, 0.8324], ["Sc", 0.0507, 0.6659, 0.5333], ["O", 0.2331, 0.8271, 0.6253]]}, "structure_after_r2scan": {"lattice_angstrom": [[11.336, 0.0, 0.0], [0.0, 11.336, 0.0], [0.0, 0.0, 31.132]], "sites_fractional": [["Ga", 0.9397, 0.9564, 0.4526], ["Ga", 0.2902, 0.2577, 0.4577], ["Ga", 0.0132, 0.5303, 0.4534], ["Ga", 0.2247, 0.7619, 0.4639], ["Ga", 0.5456, 0.0396, 0.4618], ["Ga", 0.7469, 0.2568, 0.4535], ["Ga", 0.5429, 0.5297, 0.4582], ["Ga", 0.7513, 0.7478, 0.4539], ["As", 0.1332, 0.3737, 0.4184], ["As", 0.3893, 0.1208, 0.4111], ["As", 0.1161, 0.8819, 0.4118], ["As", 0.3775, 0.6372, 0.4202], ["As", 0.6296, 0.3859, 0.4085], ["As", 0.8625, 0.12, 0.4083], ["As", 0.6288, 0.8856, 0.4127], ["As", 0.8758, 0.6284, 0.4058], ["Ga", 0.0025, 0.2471, 0.3673], ["Ga", 0.2488, 0.0013, 0.3652], ["Ga", 0.0035, 0.753, 0.3632], ["Ga", 0.2568, 0.5052, 0.3691], ["Ga", 0.5033, 0.2545, 0.364], ["Ga", 0.746, 0.998, 0.362], ["Ga", 0.4982, 0.754, 0.3681], ["Ga", 0.7537, 0.503, 0.3618], ["As", 0.125, 0.125, 0.3186], ["As", 0.375, 0.375, 0.3186], ["As", 0.125, 0.625, 0.3186], ["As", 0.375, 0.875, 0.3186], ["As", 0.625, 0.125, 0.3186], ["As", 0.875, 0.375, 0.3186], ["As", 0.625, 0.625, 0.3186], ["As", 0.875, 0.875, 0.3186], ["Ga", 0.0, 0.0, 0.2731], ["Ga", 0.25, 0.25, 0.2731], ["Ga", 0.0, 0.5, 0.2731], ["Ga", 0.25, 0.75, 0.2731], ["Ga", 0.5, 0.0, 0.2731], ["Ga", 0.75, 0.25, 0.2731], ["Ga", 0.5, 0.5, 0.2731], ["Ga", 0.75, 0.75, 0.2731], ["As", 0.125, 0.375, 0.2276], ["As", 0.375, 0.125, 0.2276], ["As", 0.125, 0.875, 0.2276], ["As", 0.375, 0.625, 0.2276], ["As", 0.625, 0.375, 0.2276], ["As", 0.875, 0.125, 0.2276], ["As", 0.625, 0.875, 0.2276], ["As", 0.875, 0.625, 0.2276], ["Ga", 0.0, 0.25, 0.1821], ["Ga", 0.25, 0.0, 0.1821], ["Ga", 0.0, 0.75, 0.1821], ["Ga", 0.25, 0.5, 0.1821], ["Ga", 0.5, 0.25, 0.1821], ["Ga", 0.75, 0.0, 0.1821], ["Ga", 0.5, 0.75, 0.1821], ["Ga", 0.75, 0.5, 0.1821], ["As", 0.125, 0.125, 0.1366], ["As", 0.375, 0.375, 0.1366], ["As", 0.125, 0.625, 0.1366], ["As", 0.375, 0.875, 0.1366], ["As", 0.625, 0.125, 0.1366], ["As", 0.875, 0.375, 0.1366], ["As", 0.625, 0.625, 0.1366], ["As", 0.875, 0.875, 0.1366], ["Ga", 0.9985, 0.9954, 0.0889], ["Ga", 0.2555, 0.2431, 0.0897], ["Ga", 0.9982, 0.4987, 0.0882], ["Ga", 0.2517, 0.7481, 0.0912], ["Ga", 0.5017, 0.9983, 0.088], ["Ga", 0.7468, 0.2527, 0.0911], ["Ga", 0.4961, 0.5032, 0.0916], ["Ga", 0.7556, 0.7477, 0.0902], ["As", 0.1235, 0.3616, 0.0455], ["As", 0.3836, 0.1285, 0.0386], ["As", 0.1283, 0.8626, 0.0438], ["As", 0.3675, 0.6196, 0.0439], ["As", 0.6245, 0.3865, 0.0471], ["As", 0.8631, 0.1217, 0.0456], ["As", 0.6281, 0.8646, 0.0439], ["As", 0.8807, 0.6314, 0.0398], ["Ga", 0.0113, 0.2193, 0.0019], ["Ga", 0.2333, 0.0112, 0.9996], ["Ga", 0.0514, 0.704, 0.9918], ["Ga", 0.2531, 0.4769, 0.9985], ["Ga", 0.4868, 0.2953, 0.9971], ["Ga", 0.76, 0.9829, 0.9974], ["Ga", 0.5116, 0.7252, 0.9997], ["Ga", 0.7237, 0.5284, 0.9988], ["O", 0.0014, 0.7861, 0.8077], ["O", 0.8195, 0.1409, 0.8994], ["O", 0.6138, 0.8913, 0.884], ["O", 0.6046, 0.6134, 0.9706], ["O", 0.1099, 0.5525, 0.9724], ["Sc", 0.2432, 0.4698, 0.8793], ["O", 0.6632, 0.1291, 0.7569], ["O", 0.4213, 0.1079, 0.9126], ["O", 0.8456, 0.3526, 0.8765], ["O", 0.1956, 0.0976, 0.5623], ["O", 0.6626, 0.7893, 0.5586], ["Sc", 0.5004, 0.2136, 0.6357], ["O", 0.9644, 0.5758, 0.5876], ["Sc", 0.9752, 0.0543, 0.703], ["O", 0.7396, 0.5603, 0.8082], ["O", 0.9713, 0.1781, 0.6494], ["Sc", 0.7133, 0.6038, 0.7473], ["O", 0.2231, 0.8373, 0.5181], ["O", 0.4527, 0.6374, 0.5741], ["Sc", 0.979, 0.4678, 0.9333], ["O", 0.6033, 0.2396, 0.8478], ["O", 0.5394, 0.6384, 0.7479], ["O", 0.3646, 0.8921, 0.8766], ["Sc", 0.9786, 0.7831, 0.7392], ["Sc", 0.4159, 0.594, 0.7948], ["O", 0.7759, 0.3292, 0.7954], ["Sc", 0.051, 0.8059, 0.6325], ["O", 0.8411, 0.2984, 0.4989], ["O", 0.183, 0.7281, 0.862], ["O", 0.9412, 0.5838, 0.8845], ["O", 0.7944, 0.2697, 0.5813], ["O", 0.877, 0.9389, 0.9595], ["Sc", 0.4828, 0.8226, 0.7401], ["Sc", 0.7288, 0.9673, 0.7679], ["O", 0.015, 0.455, 0.7954], ["Sc", 0.0265, 0.2832, 0.7772], ["Sc", 0.7153, 0.8749, 0.665], ["Sc", 0.4926, 0.4708, 0.7146], ["O", 0.9769, 0.0505, 0.498], ["O", 0.39, 0.7858, 0.6868], ["O", 0.9589, 0.1702, 0.8243], ["Sc", 0.6127, 0.6152, 0.5465], ["Sc", 0.3804, 0.9369, 0.6507], ["O", 0.9352, 0.5365, 0.5048], ["O", 0.6689, 0.8374, 0.7244], ["O", 0.953, 0.2807, 0.9509], ["O", 0.8087, 0.4568, 0.9568], ["O", 0.1867, 0.6151, 0.5628], ["Sc", 0.3068, 0.748, 0.5732], ["Sc", 0.4938, 0.2698, 0.8976], ["O", 0.3887, 0.9861, 0.7362], ["Sc", 0.4385, 0.4994, 0.6183], ["O", 0.1809, 0.2373, 0.7991], ["Sc", 0.6955, 0.4037, 0.628], ["Sc", 0.9988, 0.3309, 0.6804], ["Sc", 0.5031, 0.9537, 0.9284], ["O", 0.9127, 0.9573, 0.7566], ["O", 0.3539, 0.1205, 0.6534], ["O", 0.096, 0.0911, 0.9835], ["Sc", 0.0058, 0.2268, 0.8871], ["O", 0.6731, 0.2375, 0.6586], ["O", 0.5745, 0.5249, 0.6556], ["O", 0.5033, 0.1345, 0.5747], ["O", 0.0064, 0.8281, 0.5659], ["O", 0.343, 0.3299, 0.8708], ["Sc", 0.2542, 0.6734, 0.6854], ["O", 0.5701, 0.4431, 0.8872], ["Sc", 0.8431, 0.1463, 0.5338], ["Sc", 0.5316, 0.2854, 0.5325], ["O", 0.8591, 0.6682, 0.7142], ["Sc", 0.2754, 0.773, 0.9176], ["Sc", 0.1595, 0.5172, 0.7612], ["Sc", 0.0098, 0.7399, 0.8737], ["Sc", 0.7744, 0.9685, 0.9013], ["Sc", 0.8829, 0.4257, 0.5515], ["O", 0.6357, 0.1676, 0.4872], ["O", 0.5009, 0.6553, 0.85], ["O", 0.8529, 0.8423, 0.4874], ["Sc", 0.2714, 0.2543, 0.6897], ["O", 0.7315, 0.5154, 0.5781], ["O", 0.3699, 0.7696, 0.7901], ["O", 0.0781, 0.7746, 0.9382], ["O", 0.1218, 0.376, 0.7253], ["O", 0.1107, 0.086, 0.8913], ["O", 0.1581, 0.9669, 0.8048], ["Sc", 0.6265, 0.4134, 0.8257], ["O", 0.9637, 0.0838, 0.5771], ["O", 0.911, 0.2356, 0.7275], ["O", 0.1133, 0.6479, 0.474], ["O", 0.0324, 0.8869, 0.6879], ["O", 0.3706, 0.1144, 0.8201], ["O", 0.7459, 0.0139, 0.5722], ["O", 0.8412, 0.7832, 0.6272], ["Sc", 0.7672, 0.2956, 0.9322], ["Sc", 0.888, 0.6105, 0.6484], ["Sc", 0.1255, 0.504, 0.6083], ["O", 0.8095, 0.0161, 0.6745], ["O", 0.0439, 0.3604, 0.569], ["O", 0.1539, 0.329, 0.6422], ["Sc", 0.5707, 0.9443, 0.5718], ["O", 0.1372, 0.1298, 0.7172], ["O", 0.3688, 0.2354, 0.5082], ["Sc", 0.0869, 0.212, 0.5967], ["O", 0.9467, 0.9069, 0.8811], ["Sc", 0.3395, 0.3073, 0.8059], ["O", 0.5658, 0.9424, 0.6393], ["O", 0.6693, 0.4397, 0.7269], ["O", 0.2412, 0.9401, 0.9456], ["Sc", 0.193, 0.7949, 0.8027], ["O", 0.7858, 0.0042, 0.8285], ["O", 0.4175, 0.3516, 0.6699], ["O", 0.3693, 0.2235, 0.7462], ["O", 0.3678, 0.3852, 0.9723], ["O", 0.3301, 0.5911, 0.9158], ["O", 0.0937, 0.3853, 0.8931], ["O", 0.4859, 0.9743, 0.5101], ["O", 0.8652, 0.4353, 0.6573], ["O", 0.4844, 0.4224, 0.7875], ["O", 0.2649, 0.4967, 0.8142], ["Sc", 0.8817, 0.4825, 0.8343], ["Sc", 0.489, 0.091, 0.7723], ["Sc", 0.8078, 0.1357, 0.6262], ["O", 0.5618, 0.9275, 0.791], ["Sc", 0.9729, 0.9801, 0.821], ["O", 0.6464, 0.6457, 0.4809], ["Sc", 0.5077, 0.5898, 0.9109], ["O", 0.3247, 0.5488, 0.7305], ["O", 0.5394, 0.4532, 0.5104], ["O", 0.1415, 0.6973, 0.7456], ["O", 0.5306, 0.3559, 0.5933], ["O", 0.4448, 0.7883, 0.9504], ["Sc", 0.8225, 0.8531, 0.5639], ["Sc", 0.2878, 0.0569, 0.8761], ["Sc", 0.0811, 0.9795, 0.5412], ["Sc", 0.4978, 0.831, 0.8407], ["Sc", 0.2412, 0.0851, 0.7665], ["Sc", 0.0469, 0.9629, 0.9364], ["O", 0.6538, 0.0113, 0.9539], ["O", 0.0645, 0.6397, 0.658], ["O", 0.2833, 0.5579, 0.6383], ["O", 0.3916, 0.9158, 0.5842], ["Sc", 0.7391, 0.2782, 0.7339], ["O", 0.5951, 0.2723, 0.9524], ["Sc", 0.3623, 0.0643, 0.5454], ["Sc", 0.7748, 0.1863, 0.8362], ["Sc", 0.0401, 0.6628, 0.535], ["O", 0.2249, 0.8149, 0.6283]]}, "definitions": "The barrier for holes is the channel's valence edge less the insulator's, and that for electrons is the insulator's conduction edge less the channel's. By our own rule, the glass's valence edge passes over one filled level for every 20 anions, which in oxides usually puts it 0.2 to 0.7 eV under the highest, and with nitrogen can put it further. Its conduction edge passes over up to as many empty levels that are spread over fewer than ten atoms.", "run_times": ["r²SCAN and HSE06 on the channel's crystal in our DFT code (8 atoms): 46 s on 16 vCPUs (Intel Xeon).", "melt, quench and vibrations of the glass with PET-MAD, 6 runs (105 atoms): 959 to 2,937 s each on 4 vCPUs (AMD EPYC, Intel Xeon).", "r²SCAN relaxation of the glass in our DFT code, 6 runs (105 atoms): 75 to 466 s each on 16 vCPUs (AMD EPYC, Intel Xeon).", "levels of the glass in our DFT code, once with HSE06 and twice with dielectric-dependent PBE0, 6 runs (105 atoms): 253 to 497 s each on 16 vCPUs (AMD EPYC).", "melt and quench of the insulator on the channel with PET-MAD, 10 runs (235 atoms): 1,271 to 2,011 s each on 16 vCPUs (AMD EPYC).", "r²SCAN relaxation of the stack in our DFT code, 10 runs (235 atoms): 211 to 607 s each on 16 vCPUs (AMD EPYC, Intel Xeon)."]}